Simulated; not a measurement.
{"formula": "Rb4TlBr5", "space_group": "I4/m", "property": "relaxed structure and formation energy", "method": {"name": "r²SCAN+rVV10", "program": "our DFT code"}, "notes": ["A learned potential took the relaxation's first steps, and DFT finished it. No distortion of lower symmetry was looked for, except any that an order of spins or orbitals brings, so the crystal may be unstable against one.", "The values with spin–orbit coupling rest on a further run, with no atom moved. All the others leave it out. In our tests on six compounds, our DFT code and VASP differed by 0.01 eV per atom on average in the coupling's effect on the formation energy.", "The hull is built from a list of measured and predicted phases of these elements, in the same method. Most of those were relaxed by a learned potential and then loosely by DFT, which in a few left the potential's cell as it was.", "Without spin–orbit coupling, which lowers free atoms of Tl, Pb, Bi and Po, the cohesive energy is too high.", "A label such as Br1 counts that element's sites, in the structure's order.", "The formation energy is relative to bcc Rb, hcp Tl and solid Br₂.", "Our list of phases has no other structure of this formula, so none was compared.", "Without spin–orbit coupling, the gap in r²SCAN+rVV10 of a halide of Tl or Pb is typically about 10% too narrow.", "With spin–orbit coupling a gap in r²SCAN+rVV10 is usually too narrow, so it needn't be nearer the real one than the gap without."], "values": {"formation_energy_eV_per_atom": -1.769, "energy_above_hull_meV_per_atom": 10, "cohesive_energy_eV_per_atom": 3.08, "band_gap_eV": 4.15, "gap_is_direct": false, "least_direct_gap_eV": 4.17, "density_g_per_cm3": 4.01, "volume_Å3_per_atom": 39.19, "magnetic_order": "none", "formation_energy_with_spin_orbit_eV_per_atom": -1.749, "band_gap_with_spin_orbit_eV": 3.7, "least_direct_gap_with_spin_orbit_eV": 3.7, "dimensions_of_bonding": 3, "is_polar": false, "nearest_neighbours_Å": {"Tl–Br": 3.34, "Rb–Br": 3.38}, "neighbours": {"Rb": "6 Br at 3.38 to 3.45 Å [RbBr₆ octahedron]", "Tl": "6 Br (4 at 3.34 and 2 at 3.40 Å) [TlBr₆ octahedron]", "Br1": "4 Rb at 3.38 Å and 2 Tl at 3.40 Å", "Br2": "1 Tl at 3.34 Å and 5 Rb (3 at 3.40, 1 at 3.41 and 1 at 3.45 Å)"}, "lowest_mixture_of_other_formulas": [{"formula": "RbBr", "space_group": "Pm-3m", "share_of_atoms": 0.8, "formation_energy_eV_per_atom": -1.985, "structure_is_from": "the Materials Project"}, {"formula": "TlBr", "space_group": "Pm-3m", "share_of_atoms": 0.2, "formation_energy_eV_per_atom": -0.954, "structure_is_from": "the Materials Project"}], "energy_above_that_mixture_meV_per_atom": 10}, "structure": {"cell": {"a": 10.742, "c": 6.793}, "sites": [["Rb", "8h", 0.201, 0.4008, 0], ["Tl", "2a", 0, 0, 0], ["Br", "2b", 0, 0, 0.5], ["Br", "8h", 0.0978, 0.7045, 0]], "relaxed_in": "r²SCAN+rVV10", "before_relaxation": {"source": "a calculated one from the Alexandria database", "space_group": "I4/m", "cell": {"a": 11.002, "c": 6.95}, "sites": [["Rb", "8h", 0.2011, 0.4005, 0], ["Tl", "2a", 0, 0, 0], ["Br", "2b", 0, 0, 0.5], ["Br", "8h", 0.0974, 0.7046, 0]]}}, "notes_on_the_results": {"notes": ["Through its 6 Br, Tl shares corners with 2 Tl (Tl–Br–Tl 180°). That count leaves out Rb.", "The RbBr in the mixture lies 3 meV per atom below its usual form, which is in space group Fm-3m (COD 9009737).", "The relaxed crystal is itself among the listed phases, one from Alexandria.", "No moments survive from a start with parallel spins.", "The band gap is indirect, from the zone-boundary point k = (0.5, 0.5, 0.5) to the zone-boundary point k = (0.5, 0, 0.5). At their nearest, the two edges' k-points lie 0.29 Å⁻¹ apart. The least direct gap lies at the zone-boundary point k = (0.5, 0, 0.5). Here k is in the reciprocal axes of the conventional cell."], "on_the_method": {"known_error": "On compounds with a large volume per atom in our tests, it missed measured formation enthalpies by 0.06 eV per atom and volumes by 1.7% on average. Its competing phases and elements may have used any of our builds. Put on one zero, their energies agreed within 0.13 meV per atom in nine of ten, but about one magnetic run in fifty ended in another state."}}, "run_times": {"relaxation_and_ground_state": ["The learned potential PET-MAD, first guess at the structure, which DFT may not use (10 atoms): 15 s on 4 vCPUs (AMD EPYC).", "Our DFT code, r²SCAN+rVV10 single point, 2 runs (10 atoms): 9 s (3×3×3 k-mesh) and 22 s (32 k-points, spin-polarised) on 4 vCPUs (Intel Xeon).", "Our DFT code, r²SCAN+rVV10 relaxation (10 atoms, 32 k-points, 5 steps): 27 s on 4 vCPUs (Intel Xeon).", "Our DFT code, r²SCAN+rVV10 relaxation (10 atoms, 96 k-points, 2 steps): 5 s on 16 vCPUs (Intel Xeon).", "Our DFT code, r²SCAN+rVV10 single point with band energies, 2 runs (10 atoms, 32 k-points): 4 s (bands at 43 k-points) and 14 s (bands at 37 k-points) on 16 vCPUs.", "Our DFT code, r²SCAN+rVV10+SOC single point with band energies, 2 runs (10 atoms, 3×3×3 k-mesh): 7 s (bands at 11 k-points) and 17 s (with a search for the band edges over many further k-points) on 16 vCPUs (Intel Xeon).", "Together these used 17 vCPU-minutes."]}}